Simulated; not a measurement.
{"formula": "TaFePt2", "space_group": "P4/mmm", "property": "orbital make-up of the electronic states", "method": {"name": "r²SCAN, with Löwdin's projections of the states", "program": "our DFT code", "known_error": "In our tests on 61 crystals, our DFT code and VASP agreed within 0.05 eV on a centre and 1 point on a share nine times in ten, but another choice of orbitals often changes a share by 10 to 60% of itself, and typically moves a centre by 0.1 eV, or by 0.3 for an early metal's d and 0.7 for a metal's p."}, "notes": ["Our DFT code projects the states on free atoms' orbitals, made orthogonal by Löwdin's method, and our own script averages over energy, so counts and shares are approximate.", "A shell's centre is the mean energy of the middle 80% of its filled states, over all its element's atoms, and its marks are the means around their 10% and 90% points. Its count includes its share of the bonds, so a formally empty shell has one too.", "Energies are from the Fermi level, and states are counted down to −12 eV, or −17 for Ta 5d. A shell may have gaps between its marks, so its centre is a mean and needn't be a level. Weight in a distant band can pull a mark far out, and the centre too.", "Densities of states are of both spins, and are converged to about 5%, except beside narrow peaks and in dips. Those at the Fermi level are averaged over about 0.1 eV, so beside a steep edge they take in its tail.", "The rest of the states lies in shells that aren't named, such as most elements' outer s, or in no orbital, as between the atoms. Most metals' empty p shells aren't projected on, so their neighbours' counts and shares take in part of that weight.", "These states are calculated without spin–orbit coupling, which would split Pt 5d and Ta 5d.", "The remaining notes are on the crystal's structure and ground state.", "r²SCAN puts the magnetic metals Cr, Fe and Co too low in energy beside many of their compounds, so one that has been made can seem unstable, most of all where that element is among its competing phases.", "r²SCAN can give a metal moments that are too large, or that the real one lacks, and can choose the wrong order."], "caution": "The crystal's structure or ground state is in some doubt; see the notes after the results.", "structure": {"cell": {"a": 3.871, "c": 3.958}, "sites": [["Ta", "1a", 0, 0, 0], ["Fe", "1c", 0.5, 0.5, 0], ["Pt", "2e", 0, 0.5, 0.5]], "relaxed_in": "r²SCAN", "starting_structure": "a calculated one from the Alexandria database"}, "values": {"filled_shells": {"Ta 5d": {"electrons_per_atom": 4.0, "centre_eV": -3.57, "lower_mark_eV": -6.7, "upper_mark_eV": -0.6}, "Fe 3d": {"electrons_per_atom": 6.7, "centre_eV": -2.69, "lower_mark_eV": -5.1, "upper_mark_eV": -0.8}, "Pt 5d": {"electrons_per_atom": 8.9, "centre_eV": -4.55, "lower_mark_eV": -6.6, "upper_mark_eV": -2.1}}, "states_at_the_fermi_level_per_eV_per_atom": 0.61, "mean_states_per_eV_per_atom_in_ranges_from_the_fermi_level": {"−1.5 to 0 eV": 0.67, "−0.3 to 0 eV": 0.59, "0 to 0.3 eV": 0.53, "0 to 1.5 eV": 0.82}, "shares_at_the_fermi_level_percent": {"Fe 3d": 38, "Ta 5d": 31, "Pt 5d": 19, "the rest": 12}, "states_at_the_fermi_level_per_eV_per_atom_of_its_element": {"Ta 5d": 0.77, "Fe 3d": 0.94, "Pt 5d": 0.23}}, "ground_state": {"method": "r²SCAN", "program": "our DFT code", "energy_above_hull_meV_per_atom": 97, "magnetic_order": "antiferromagnetic"}, "notes_on_the_results": {"notes": ["Within 1.5 eV of the Fermi level the density of states, per eV and atom and averaged over about 0.1 eV, is highest (1.23) at +1.30 eV. Within 1.5 eV of the Fermi level it is lowest (0.36) at −0.40 eV.", "The remaining notes are on the crystal's structure and ground state.", "Another structure of this formula, one from Alexandria in space group I4/mmm, lies 96 meV per atom below the crystal."]}, "run_times": {"this_property": ["Our DFT code, r²SCAN single point with density of states (8 atoms, 405 k-points, 2,601-point k-mesh for the density of states, spin-polarised): 24 s on 16 vCPUs (Intel Xeon)."]}}